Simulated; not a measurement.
{"formula": "Sr2Ir2CuSi3", "space_group": "Amm2", "property": "electric field gradients and quadrupole couplings", "method": {"name": "r²SCAN", "program": "dft", "known_error": "These runs use's own PAW data, which differ from the ground state's."}, "notes": ["The gradients are for atoms at rest. Vzz is the tensor's principal value of largest size. A coupling is the size of eQVzz/h, for the isotope's tabulated quadrupole moment Q (Stone, IAEA, INDC(NDS)-0833, 2021). A site's number counts its element's sites in the structure's order.", "Spin–orbit coupling is left out, which can move the gradients at and beside Ir. In our tests it moved some heavy elements' by next to nothing, and Bi's in Bi₂Se₃ by over half."], "caution": "Some of these results are doubtful; see the notes after them.", "values": {"sites": {"Sr1": {"Vzz_1e21_V_per_m2": -0.34, "asymmetry": 0.8, "isotope": "87Sr", "quadrupole_coupling_size_MHz": 2.49, "highest_NQR_line_MHz": 0.393}, "Sr2": {"Vzz_1e21_V_per_m2": 4.73, "asymmetry": 0.34, "isotope": "87Sr", "quadrupole_coupling_size_MHz": 34.9, "highest_NQR_line_MHz": 5.75}, "Ir1": {"Vzz_1e21_V_per_m2": 7.31, "asymmetry": 0.09, "Vzz_axis": "along c", "isotope": "191Ir", "quadrupole_coupling_size_MHz": 144, "highest_NQR_line_MHz": 72.2}, "Ir2": {"Vzz_1e21_V_per_m2": 8.32, "asymmetry": 0.06, "Vzz_axis": "along c", "isotope": "191Ir", "quadrupole_coupling_size_MHz": 164, "highest_NQR_line_MHz": 82.1}, "Cu": {"Vzz_1e21_V_per_m2": 8.45, "asymmetry": 0.54, "isotope": "63Cu", "quadrupole_coupling_size_MHz": 45.0, "highest_NQR_line_MHz": 23.5}, "Si1": {"Vzz_1e21_V_per_m2": -0.94, "asymmetry": 0.37}, "Si2": {"Vzz_1e21_V_per_m2": -0.42, "asymmetry": 0.67}, "Si3": {"Vzz_1e21_V_per_m2": 4.26, "asymmetry": 0.17}}}, "structure": {"cell": {"a": 4.158, "b": 4.248, "c": 17.134}, "sites": [["Sr", "2a", 0, 0, 0], ["Sr", "2b", 0.5, 0, 0.2019], ["Ir", "2a", 0, 0, 0.3508], ["Ir", "2b", 0.5, 0, 0.8514], ["Cu", "2a", 0, 0, 0.6355], ["Si", "2a", 0, 0, 0.7802], ["Si", "2b", 0.5, 0, 0.4222], ["Si", "2b", 0.5, 0, 0.567]], "relaxed_in": "r²SCAN", "starting_structure": "a calculated one, made by putting other elements into a structure from the Materials Project or the Crystallography Open Database and relaxing it with the learned potential PET-OMat"}, "ground_state": {"method": "r²SCAN", "program": "dft", "energy_above_hull_meV_per_atom": null, "magnetic_order": "none"}, "notes_on_the_results": {"notes": ["By Löwdin's projections in the DFT code, Ir1's d orbitals hold 8.10 electrons, and dxy + dx²−y² − (dxz + dyz)/2 − dz² is −0.23, with z along the axis of Vzz; Ir2's d orbitals hold 8.10 electrons, and dxy + dx²−y² − (dxz + dyz)/2 − dz² is −0.27, with z along the axis of Vzz. These counts move charge from anions to cations, so they compare only between sites with like neighbours, and to about 0.03 electron. A positive imbalance makes Vzz more positive, but uneven p orbitals, which aren't counted, often outweigh it.", "The gradient at Ir1 and Ir2 is less sure than the known error says.", "At Sr1, Sr2, Cu, Si1, Si2 and Si3, a coarser mesh of k-points may change the gradient by up to a quarter, or by 0.04 × 10²¹ V/m² where it is small.", "Where the asymmetry is near 1, Vzz's sign and axis say little.", "The remaining notes are on the crystal's structure and ground state.", "We don't give the energy above the hull, which is in doubt."]}, "run_times": {"this_property": ["r²SCAN single point with electric field gradients (8 atoms, 2,700 k-points): 1.9 min on 4 vCPUs (Intel Xeon).", "r²SCAN single point with electric field gradients on a coarser k-mesh as a check (8 atoms, 1,200 k-points): 64 s on 4 vCPUs (Intel Xeon).", "r²SCAN single point (8 atoms, 576 k-points): 45 s on 4 vCPUs (AMD EPYC).", "Together these used 15 vCPU-minutes."]}}